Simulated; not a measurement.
{"formula": "Mg2Co5InB2", "space_group": "P4/mbm", "property": "orbital make-up of the electronic states", "method": {"name": "r²SCAN, with Löwdin's projections of the states", "program": "our DFT code", "known_error": "In our tests on 61 crystals, our DFT code and VASP agreed within 0.05 eV on a centre and 1 point on a share nine times in ten, but another choice of orbitals often changes a share by 10 to 60% of itself, and typically moves a centre by 0.1 eV, or by 0.3 for an early metal's d and 0.7 for a metal's p."}, "notes": ["Our DFT code projects the states on free atoms' orbitals, made orthogonal by Löwdin's method, and our own script averages over energy, so counts and shares are approximate.", "A shell's centre is the mean energy of the middle 80% of its filled states, over all its element's atoms, and its marks are the means around their 10% and 90% points. Its count includes its share of the bonds, so a formally empty shell has one too.", "Energies are from the Fermi level, and states are counted down to −12 eV, or −17 for In 5s, In 5p and B 2p. A shell may have gaps between its marks, so its centre is a mean and needn't be a level. Weight in a distant band can pull a mark far out, and the centre too.", "Densities of states are of both spins, and are converged to about 5%, except beside narrow peaks and in dips. Those at the Fermi level are averaged over about 0.1 eV, so beside a steep edge they take in its tail.", "The rest of the states lies in shells that aren't named, such as most elements' outer s, or in no orbital, as between the atoms. Most metals' empty p shells aren't projected on, so their neighbours' counts and shares take in part of that weight.", "These states are calculated without spin–orbit coupling, which would split In 5p.", "The remaining notes are on the crystal's structure and ground state.", "r²SCAN puts the magnetic metals Cr, Fe and Co too low in energy beside many of their compounds, so one that has been made can seem unstable, most of all where that element is among its competing phases.", "r²SCAN can give a metal moments that are too large, or that the real one lacks, and can choose the wrong order."], "caution": "The crystal's structure or ground state is in some doubt; see the notes after the results.", "values": {"filled_shells": {"Co 3d": {"electrons_per_atom": 8.0, "centre_eV": -1.62, "lower_mark_eV": -3.9, "upper_mark_eV": -0.4}, "In 5s": {"electrons_per_atom": 1.2, "centre_eV": -6.52, "lower_mark_eV": -9.1, "upper_mark_eV": -3.4}, "In 5p": {"electrons_per_atom": 2.7, "centre_eV": -3.45, "lower_mark_eV": -7.3, "upper_mark_eV": -1.0}, "B 2p": {"electrons_per_atom": 2.8, "centre_eV": -4.05, "lower_mark_eV": -6.4, "upper_mark_eV": -1.6}}, "states_at_the_fermi_level_per_eV_per_atom": 0.46, "mean_states_per_eV_per_atom_in_ranges_from_the_fermi_level": {"−1.5 to 0 eV": 1.57, "−0.3 to 0 eV": 0.87, "0 to 0.3 eV": 0.25, "0 to 1.5 eV": 0.41}, "shares_at_the_fermi_level_percent": {"Co 3d": 77, "B 2p": 7, "In 5p": 6, "the rest": 10}, "states_at_the_fermi_level_per_eV_per_atom_of_its_element": {"Co 3d": 0.7, "In 5s": 0.01, "In 5p": 0.26, "B 2p": 0.17}}, "structure": {"cell": {"a": 8.933, "c": 2.884}, "sites": [["Mg", "4g", 0.1775, 0.6775, 0], ["Co", "2c", 0, 0.5, 0.5], ["Co", "8j", 0.0693, 0.2327, 0.5], ["In", "2a", 0, 0, 0], ["B", "4g", 0.3805, 0.8805, 0]], "relaxed_in": "r²SCAN", "starting_structure": "a calculated one from the Alexandria database"}, "ground_state": {"method": "r²SCAN", "program": "our DFT code", "energy_above_hull_meV_per_atom": 76, "magnetic_order": "antiferromagnetic", "kind_of_order_is_decided_in_this_method": false}, "notes_on_the_results": {"notes": ["Within 1.5 eV of the Fermi level the density of states, per eV and atom and averaged over about 0.1 eV, is highest (2.09) at −0.80 eV. It stays above half of that from −1.48 to −0.23 eV. Within 1.5 eV of the Fermi level it is lowest (0.20) at +0.20 eV.", "The remaining notes are on the crystal's structure and ground state.", "The magnetic order is undecided, since the lowest states are too close to rank with confidence."]}, "run_times": {"this_property": ["Our DFT code, r²SCAN single point with density of states (20 atoms, 192 k-points, 1,472-point k-mesh for the density of states, spin-polarised): 3.1 min on 16 vCPUs (Intel Xeon)."]}}